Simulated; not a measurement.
{"formula": "C28H28Br2Cd2N4O10", "space_group": "P-1", "property": "surface energy and band edges", "of": {"face": "(1 0 1)", "termination": "half a plane of H, with H at 0.36 Å, O at 0.55 Å, H at 1.72 Å, half a plane of H at 1.94 Å and 2 H at 2.10 Å beneath it as cut"}, "method": {"name": "r²SCAN+rVV10 on a slab, with HSE06 for the band edges that are marked so", "program": "dft", "known_error": "In our tests on ten faces, ionisation energies were on average 0.4 eV off in HSE06 and 0.8 in r²SCAN, and up to 1.1 and 1.7 too low (MgO), and seven faces' affinities 0.3 and 0.4 eV off on average, and up to 0.9 and 1.2; the surface energy is untested."}, "notes": ["Layers, chains or molecules can stay where the learned potential left them, with forces under the limit, so the outer atoms' moves are unsure.", "The cut isn't flat, but goes round some atoms.", "The cut breaks only hydrogen bonds, 3.3 H···O (1.72 to 1.82 Å) per nm², for the two new faces together.", "The slab is bare and stoichiometric. A learned potential (PET-OMat) chose its cut and starting positions, from which r²SCAN+rVV10 relaxed it, with its middle held. A reconstruction may have been missed.", "The remaining notes are on the crystal's structure and ground state.", "The gap in r²SCAN+rVV10 is typically 20 to 30% too narrow, by our tests."], "caution": "Some of these results are doubtful; see the notes after them.", "values": {"surface_energy_J_per_m2": 0.16, "cleavage_energy_meV_per_A2": 20.0, "ionisation_energy_eV": 5.81, "electron_affinity_eV": 2.73, "ionisation_energy_hse06_eV": 6.27, "electron_affinity_hse06_eV": 2.35, "gap_at_face_eV": 3.08, "tensile_surface_stress_averaged_over_directions_N_per_m": 0.2, "outer_atoms_move_out_from_slab_middle_A": {"H": -0.49}}, "structure": {"cell": {"a": 8.27, "b": 10.043, "c": 11.016, "alpha": 72.86, "beta": 75.38, "gamma": 65.91}, "sites": [["N", "2i", 0.028, 0.4171, 0.2486], ["N", "2i", 0.1865, 0.461, 0.059], ["H", "2i", 0.0573, 0.2912, 0.759], ["H", "2i", 0.0428, 0.2008, 0.2438], ["H", "2i", 0.0797, 0.7414, 0.092], ["H", "2i", 0.1742, 0.6534, 0.2354], ["H", "2i", 0.1617, 0.0698, 0.5445], ["H", "2i", 0.244, 0.2559, 0.0043], ["H", "2i", 0.2183, 0.6522, 0.9349], ["H", "2i", 0.2575, 0.5059, 0.8618], ["H", "2i", 0.5018, 0.3934, 0.641], ["H", "2i", 0.4483, 0.5566, 0.6387], ["H", "2i", 0.4588, 0.4763, 0.147], ["H", "2i", 0.4632, 0.6441, 0.0413], ["H", "2i", 0.4648, 0.756, 0.7321], ["H", "2i", 0.4938, 0.8381, 0.2482], ["Cd", "2i", 0.1474, 0.5723, 0.5562], ["C", "2i", 0.0718, 0.6626, 0.1837], ["C", "2i", 0.0807, 0.2959, 0.1941], ["C", "2i", 0.0941, 0.5157, 0.165], ["C", "2i", 0.1792, 0.3218, 0.0765], ["C", "2i", 0.2675, 0.3088, 0.4639], ["C", "2i", 0.2472, 0.8192, 0.462], ["C", "2i", 0.2655, 0.0614, 0.4615], ["C", "2i", 0.2797, 0.5315, 0.944], ["C", "2i", 0.3239, 0.9396, 0.4048], ["C", "2i", 0.3392, 0.172, 0.4108], ["C", "2i", 0.4534, 0.93, 0.295], ["C", "2i", 0.4753, 0.1595, 0.3051], ["C", "2i", 0.4723, 0.96, 0.7522], ["C", "2i", 0.4791, 0.4776, 0.9473], ["O", "2i", 0.1174, 0.3385, 0.5374], ["O", "2i", 0.1558, 0.8147, 0.5713], ["O", "2i", 0.2809, 0.7226, 0.3963], ["O", "2i", 0.3547, 0.3942, 0.4334], ["O", "2i", 0.396, 0.4795, 0.6626], ["Br", "2i", 0.2987, 0.9695, 0.9041]], "relaxed_in": "r²SCAN+rVV10", "starting_structure": "a measured one from the Crystallography Open Database", "slab": {"atoms": 222, "thickness_A": 19.7, "surface_cell": {"a": 10.04, "b": 11.99, "gamma": 90.6}}}, "ground_state": {"method": "r²SCAN+rVV10", "program": "dft", "energy_above_hull_meV_per_atom": 191, "magnetic_order": "none"}, "notes_on_the_results": {"notes": ["Relaxing moves H atoms by up to 1.0 Å, so the values are of a face that has rearranged, and may no longer end as it was cut.", "Another cut of this face gives 0.16 J/m².", "The remaining notes are on the crystal's structure and ground state.", "Its volume ends 6% smaller than in the measured structure from which it began. The calculation leaves out thermal and zero-point expansion."]}, "run_times": {"this_property": ["The learned potential PET-OMat, first guess at the structure, which DFT may not use (74 atoms): 46 s on 4 vCPUs (AMD EPYC).", "The learned potential PET-OMat, screening and relaxations of candidate slabs, 6 runs: from 9 s (at most 128 atoms) to 18 min (at most 200 atoms, 8 faces) on 16 vCPUs (AMD EPYC), summing to 37 min.", "r²SCAN+rVV10 relaxation in a fixed cell, 8 runs (4 k-points, cell with vacuum): from 1.8 min (222 atoms, 12 steps) to 6.9 min (148 atoms, 21 steps) on 16 vCPUs, summing to 34 min.", "r²SCAN+rVV10 single point, 15 runs: from 10 s (74 atoms, 18 k-points) to 2.7 min (222 atoms, 6 k-points, cell with vacuum) on 16 vCPUs, summing to 18 min.", "r²SCAN+rVV10 single point with band energies, 6 runs: from 7 s (74 atoms, 8 k-points, bands at 1 k-point) to 4.7 min (222 atoms, 6 k-points, bands at 17 k-points, cell with vacuum) on 16 vCPUs, summing to 13 min.", "HSE06 single point with band energies (74 atoms, 8 k-points, bands at 2 k-points): 40 s on 32 vCPUs (AMD EPYC).", "HSE06 single point, 3 runs (148 atoms, cell with vacuum): from 61 s (2 k-points) to 5.1 min (4 k-points) on 16 vCPUs, summing to 11 min.", "Together these used 30 vCPU-hours.", "These runs were for 4 cuts of its faces together."]}}